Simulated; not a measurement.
{"formula": "Ti8CN2", "space_group": "C2/m", "property": "optical response and colour of a metal", "method": {"name": "r²SCAN", "program": "dft", "known_error": "In our tests on 21 metals, its reflectance near 633 nm missed the measured one by 4 percentage points in the median, but by 19 to 28 in copper, TiN and AuAl₂, and in an earlier test by 38 in VN."}, "notes": ["The spectrum is that of independent particles, without local fields or spin–orbit coupling. The free electrons' damping isn't calculated, but taken as 0.1 eV. The transitions between bands are smeared by 0.1 eV, and their lifetimes, which would smooth peaks and dips, are left out.", "A reflectance is a flat surface's at normal incidence, and the colour is that of its mirror reflection in daylight. They and ε are means over polarisations. The film is free-standing and has that mean ε, and the sunlight is AM1.5G. The sphere is far smaller than the wavelength, and a value for a range is a mean over photon energy.", "The lowest plasmon is taken as the first energy at which ε₁ rises through zero with an ε₂ under 2, or under 5 if that zero is sharp. The strongest peak of energy loss can lie far higher. Over 8 eV ε₁ often grazes zero, so the plasmon can be many eV wide, and another zero could have counted. Its energy hasn't been tested against measurement."], "values": {"unscreened_plasma_energy_of_free_electrons_eV": 1.76, "least_unscreened_plasma_energy_over_polarisations_eV": 1.62, "polarisation_of_plasmon_and_onset": "in the direction in which the crystal conducts best", "lowest_plasmon_eV": 13.56, "interband_onset_eV": null, "reflectance_percent": {"450 nm": 49, "550 nm": 51, "633 nm": 51, "650 nm": 51}, "permittivity_at_633_nm": {"ε1": 3.6, "ε2": 20}, "interband_ε2": {"0.5 eV": 69, "0.75 eV": 43, "1 eV": 31, "1.25 eV": 25, "1.5 eV": 23, "2 eV": 20, "3 eV": 12, "5 eV": 8.4}, "colour_CIELAB": {"L*": 77, "a*": -1, "b*": 2, "C*": 3}, "sunlight_absorbed_by_an_opaque_piece_percent": 46, "daylight_through_a_10_nm_film_percent": 24, "width_of_hyperbolic_range_eV": 0.0, "absorption_of_a_small_sphere_in_water_um2_per_um3": {"400 to 700 nm": 15, "700 to 1350 nm": 5.4}, "mean_interband_ε2_from_800_to_2500_nm": 35}, "structure": {"cell": {"a": 9.451, "b": 7.031, "c": 4.516, "beta": 90.69}, "sites": [["Ti", "4i", 0.1772, 0, 0.7386], ["Ti", "4i", 0.3917, 0, 0.2493], ["Ti", "8j", 0.1059, 0.2089, 0.2425], ["C", "2a", 0, 0, 0], ["N", "4i", 0.3897, 0, 0.7496]], "relaxed_in": "r²SCAN", "starting_structure": "a calculated one from the Alexandria database"}, "ground_state": {"method": "r²SCAN", "program": "dft", "energy_above_hull_meV_per_atom": 86, "magnetic_order": "none"}, "notes_on_the_results": {"notes": ["The free electrons' plasma energy is 1.76 eV (1.9 at 25° from c, 1.7 at 26° from a and 1.6 along b). The plasmon is given for light polarised in the direction in which the crystal conducts best. That polarisation's ε₁ first rises through zero at 0.72 eV, but with an ε₂ of 46 that is too damped to count as a plasmon. The lowest zero that is sharp, or has little loss, is the plasmon at 13.56 eV.", "For light polarised in the direction in which the crystal conducts best, the ε₂ of the transitions between bands is already over 1 at 0.3 eV, the lowest energy that is looked at, so no onset is given. A clear window, in which it stays under 1 just above the plasmon, is looked for only where the plasmon lies under 5 eV.", "The absorption of a small sphere of it in water has no strong, clear peak between 0.5 and 5 eV, but rises to 56 μm² per μm³ by 5 eV. The sphere's plasmon needs ε₁ near −3.5 and a small ε₂.", "From 0.36 eV to 1.10 eV, ε₁ is negative for one polarisation and positive for another, and that is the widest of several such stretches. But to count as hyperbolic it has to be larger in size than ε₂ in both, and no such range is 0.05 eV wide. Within that stretch it comes nearest at 0.46 eV, where ε is −7.8 + 81i at 23° from c and 8.7 + 80i at 24° from a."]}, "run_times": {"this_property": ["r²SCAN single point with independent-particle optics (11 atoms, 384 k-points, 87 empty bands): 60 min on 16 vCPUs (AMD EPYC)."]}}